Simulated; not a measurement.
{"formula": "TlNiAu2O6", "space_group": "C2/c", "property": "effective masses", "method": {"name": "r²SCAN+U without spin–orbit coupling or phonons, as the bare bands' conductivity masses, averaged over each edge's carriers at 300 K", "program": "The DFT code and BoltzTraP2 26.3.1", "known_error": "We have no test on magnets, whose masses depend strongly on the functional and the U."}, "notes": ["A carrier's mass is the harmonic mean over directions.", "The distance to the next band is the least at one k-point, among the states within 0.1 eV of the edge.", "A density-of-states mass is that of one band with both spins which would hold as many carriers.", "Spin–orbit coupling on its heavy atoms can change the masses markedly.", "The moments are held in their order, which a real crystal may have lost at 300 K. Another order, even of nearly the same energy, can halve or double a heavy mass.", "These masses can depend strongly on the U, and with the same U two codes differed by a quarter in one of our tests. Real carriers in such a crystal may hop as small polarons, which are left out.", "Coordinates of k are in the reciprocal axes of the conventional cell.", "The remaining notes are on the crystal's structure and ground state.", "In our tests on oxides, the gap in r²SCAN with a U missed measured ones by 0.5 eV on average, and was about as often too wide as too narrow.", "r²SCAN+U can choose the wrong magnetic order, or give one to a crystal that really has none."], "caution": "Some of these results are doubtful; see the notes after them.", "values": {"electron_mass_mₑ": 2.7, "electron_masses_by_direction_mₑ": {"at 11° from [101]": 1.6, "along b": 3.2, "at 26° from c": 5.7}, "electron_density_of_states_mass_mₑ": 2.6, "effective_density_of_conduction_states_at_300_K_per_cm3": 1e+20, "conduction_bottom_at": "zone-boundary point k = (0.5, 0.5, −0.5)", "distance_to_the_next_conduction_band_of_its_spin_eV": 0.08, "distance_to_the_conduction_bottom_of_the_other_spin_eV": 1.01, "hole_mass_mₑ": 2.0, "hole_masses_by_direction_mₑ": {"at 3° from the normal to the ab plane": 1.4, "along b": 1.9, "at 3° from a": 3.8}, "hole_density_of_states_mass_mₑ": 2.2, "effective_density_of_valence_states_at_300_K_per_cm3": 8.3e+19, "valence_top_at": "near k = (0.09, 0, 0.39)", "distance_to_the_next_valence_band_of_its_spin_eV": 0.0, "distance_to_the_valence_top_of_the_other_spin_eV": 0.05}, "structure": {"cell": {"a": 11.969, "b": 7.056, "c": 6.048, "beta": 104.98}, "sites": [["Tl", "4e", 0, 0.1352, 0.25], ["Ni", "4e", 0, 0.6074, 0.25], ["Au", "8f", 0.2493, 0.1411, 0.7615], ["O", "8f", 0.0798, 0.1892, 0.6536], ["O", "8f", 0.0826, 0.4133, 0.1282], ["O", "8f", 0.1933, 0.1116, 0.3121]], "relaxed_in": "r²SCAN+U (U = 2.4 eV on Ni)", "starting_structure": "a calculated one from the Alexandria database"}, "ground_state": {"method": "r²SCAN+U", "program": "dft", "energy_above_hull_meV_per_atom": 61, "magnetic_order": "ferromagnetic"}, "notes_on_the_results": {"notes": ["The gap of these bands, 0.38 eV, is well under HSE06's, 1.60, but HSE06 can overstate the gaps of such compounds, so either may be the nearer.", "The real crystal may be a metal, without these band edges."]}, "run_times": {"this_property": ["r²SCAN+U single point with band energies, 7 runs (20 atoms, 240 k-points, spin-polarised): from 40 s (bands at 1 k-point) to 2.8 min (bands at 276 k-points) on 16 vCPUs (Intel Xeon), summing to 9.3 min.", "BoltzTraP2, band interpolation and Boltzmann transport (20 atoms, 10 bands, 661 irreducible k-points): 28 s on 4 vCPUs (AMD EPYC).", "Together these used 2.5 vCPU-hours."]}}